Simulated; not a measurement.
{"formula": "BiMnIn2S6", "space_group": "P-1", "property": "band gap and magnetic moments under pressure", "method": {"name": "r²SCAN, from cells of slightly less and more volume with the shape and atoms relaxed, at 0 K", "program": "dft", "known_error": "In our tests of r²SCAN on nine mostly stiff crystals without moments, the gap's dE/d ln V was on average 1.0 eV from the measured one and its dE/dP 7 meV per GPa, though a soft crystal's error per GPa can be many times that, and those tests say nothing of a magnet's slopes."}, "notes": ["The slopes leave out spin–orbit coupling, which can change them.", "The remaining notes are on the crystal's structure and ground state.", "Without spin–orbit coupling, the gap in r²SCAN of a compound of Pb, Bi or Po can be far wider than the real one, as it is in PbTe and Bi₂Te₃.", "r²SCAN can choose the wrong magnetic order, or give one to a crystal that really has none."], "caution": "Some of these results are doubtful; see the notes after them.", "structure": {"cell": {"a": 6.741, "b": 8.269, "c": 8.802, "alpha": 87.78, "beta": 81.29, "gamma": 83.08}, "sites": [["Bi", "2i", 0.2454, 0.0947, 0.403], ["Mn", "2i", 0.2494, 0.7383, 0.7705], ["In", "2i", 0.2073, 0.5875, 0.2599], ["In", "2i", 0.2909, 0.2312, 0.9151], ["S", "2i", 0.0739, 0.1247, 0.138], ["S", "2i", 0.1347, 0.4699, 0.7799], ["S", "2i", 0.1376, 0.7724, 0.4841], ["S", "2i", 0.3448, 0.0137, 0.7135], ["S", "2i", 0.3679, 0.7333, 0.0347], ["S", "2i", 0.4336, 0.3695, 0.3651]], "relaxed_in": "r²SCAN", "starting_structure": "a calculated one from the Alexandria database"}, "values": {"gap_slope_with_pressure_meV_per_GPa": 13.4, "gap_slope_with_log_volume_eV": -0.75, "least_direct_gap_slope_with_log_volume_eV": -0.75, "log_moment_slope_with_log_volume": 0.42, "hydrostatic_bulk_modulus_GPa": 55.6}, "ground_state": {"method": "r²SCAN", "program": "dft", "energy_above_hull_meV_per_atom": 94, "band_gap_eV": 0.41, "band_gap_with_spin_orbit_eV": 0.38, "magnetic_order": "antiferromagnetic"}, "notes_on_the_results": {"notes": ["With 2% less and more volume (steps of 0.02 in ln V), and the shape and atoms relaxed, in the same magnetic order, the pressure changes by +1.16 and −1.07 GPa, which is a bulk modulus of 55.6 GPa. Each 1% of volume changes a by 0.23%, b by 0.36% and c by 0.41%, and the angles too.", "The r²SCAN gap changes by +14 meV when squeezed and by −16 meV when stretched, so dE/d ln V is −0.75 eV and dE/dP is 13.4 meV per GPa.", "The least direct gap changes by +13 meV when squeezed and by −17 meV when stretched, so its dE/d ln V is −0.75 eV and its dE/dP is 13.5 meV per GPa.", "The integral of the spin density's size, which is 0.46 μB per atom, changes by −0.83% when squeezed and by +0.85% when stretched, so d ln m/d ln V is 0.42.", "A slope of under 1 eV in the volume is within the method's error, so even its sign is unsure.", "The remaining notes are on the crystal's structure and ground state.", "The crystal's relaxation began in space group C2/c with 20 atoms in the primitive cell, and didn't keep that symmetry.", "The ground state's band edges weren't searched for again with spin–orbit coupling, so its gap with that may be too wide."]}, "run_times": {"this_property": ["r²SCAN relaxation in a fixed cell, 11 runs (40 atoms, 48 k-points, spin-polarised): from 50 s (4 steps) to 3.7 min (6 steps) on 16 vCPUs, summing to 27 min.", "r²SCAN single point with band energies, 3 runs (40 atoms, 48 k-points, bands at 56 k-points, spin-polarised): 60 s to 2.6 min each on 16 vCPUs (Intel Xeon), summing to 5.4 min.", "Together these used 8.7 vCPU-hours."]}}